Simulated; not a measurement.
{"formula": "KHSi2O5", "space_group": "Pnma", "property": "spin–orbit splittings at the band edges", "method": {"name": "r²SCAN with spin–orbit coupling", "program": "dft", "known_error": "In our tests on 11 semiconductors with no atom heavier than tellurium, r²SCAN's split-off energies were typically 5% under the measured ones (in Carrier and Wei, arXiv:cond-mat/0403409), while its gaps are usually too narrow, and its spin splittings have had only one test against measurement (Sakano et al., arXiv:1205.3005)."}, "notes": ["The bands, and so the gap, were made self-consistent with spin–orbit coupling, with no atom moved.", "The crystal has an inversion, which with time reversal keeps every level twofold, so no band's spins are split.", "Coordinates of k are in the reciprocal axes of the conventional cell.", "The remaining notes are on the crystal's structure and ground state.", "The gap in r²SCAN is typically 20 to 30% too narrow, by our tests."], "values": {"r²SCAN_gap_without_the_coupling_eV": 5.82, "r²SCAN_gap_with_the_coupling_eV": 5.82, "valence_top_at": "near k = (0.25, 0, 0)", "conduction_bottom_at": "Γ", "valence_spin_splitting_meV": 0, "valence_spin_splitting_coefficient_α_eV_Å": 0, "conduction_spin_splitting_meV": 0, "conduction_spin_splitting_coefficient_α_eV_Å": 0}, "structure": {"cell": {"a": 12.471, "b": 8.16, "c": 4.738}, "sites": [["K", "4c", 0.0395, 0.25, 0.465], ["H", "4a", 0, 0, 0], ["Si", "8d", 0.1867, 0.5621, 0.9779], ["O", "4c", 0.3146, 0.25, 0.5967], ["O", "8d", 0.0753, 0.5077, 0.8419], ["O", "8d", 0.2152, 0.0522, 0.2505]], "relaxed_in": "r²SCAN", "starting_structure": "a calculated one from the Materials Project"}, "ground_state": {"method": "r²SCAN", "program": "dft", "energy_above_hull_meV_per_atom": 0, "magnetic_order": "none"}, "notes_on_the_results": {"notes": ["Without the coupling, neither edge is a threefold level that lies clear of the other bands, so no split-off energy is given."]}, "run_times": {"this_property": ["r²SCAN+SOC single point with band energies (36 atoms, 24 k-points, with a search for the band edges over many further k-points): 29 s on 16 vCPUs (AMD EPYC)."]}}